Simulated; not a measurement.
{"material": "ZrRh₃ on BAs(001)", "family": "metallic compounds on III–V and II–VI semiconductors", "design": {"semiconductor": "BAs", "face": "(001)", "contact": "ZrRh3"}, "name": "ZrRh₃ on BAs(001)", "semiconductor": "BAs", "semiconductor_face": "(001)", "contact": "ZrRh3", "contact_structure": "relaxed from COD 1539035", "contact_space_group": "Pm-3m", "spin": "none, so any magnetic order is left out", "terminating_element": null, "segregated_element": null, "method": "Periodic cells of alternating semiconductor and contact, each with two interfaces and its own orientation of the contact, which takes the strain. The learned potential PET-MAD chose each cell's endings and arrangement. Our DFT code then relaxed all but the semiconductor's middle in r²SCAN (PAW, 480 eV). A barrier joins r²SCAN's Fermi level to the bulk's HSE06 band edges through the electrostatic potential in that middle, with spin–orbit coupling in the valence edge. It and the interface energy are means of the cell's two interfaces. The interface energy is against the bulk semiconductor and the strained contact, whose strain energy is the learned potential's, at the chemical potentials given, which are in the middle of any range that is left free, and against the pure element for any added atoms. That with no reservoir has each cell at the potentials that favour it least, of those that the two crystals allow. A relaxation has settled once its forces are under 0.12 eV/Å and the next step promises under 0.03 eV, or once they are under 0.35 eV/Å and two steps have gained under 0.03 eV.", "check_against_measurements": {"summary": "This method failed its comparison with measurements on such contacts. Against 47 published barriers of cleanly laid contacts on III–V crystals, nearly all pure metals and two on an antimony-covered face, it was 0.30 eV off (root mean square), and 0.19 eV too low on average. The difference between two contacts on one crystal was 0.22 eV off, which is worse than the 0.17 eV of predicting none, though the difference between two semiconductors under one metal did beat that. These compounds, the ordered alloys and interface energies are unchecked. So these values are this method's, and aren't known to be a real contact's.", "properties": {}}, "notes": ["with one cell, the barrier is that of the arrangement found, and another search could give a different one", "arsenic's chemical potential is against its layers as r²SCAN relaxed them, which lie much further apart than in grey arsenic", "every interface is clean and at 0 K; the search lets the outer 3 to 4 Å of each crystal mix, which for a reactive metal can take up most or all of the contact, as that may be only 11 Å thick", "the search is short and can miss the lowest arrangement, and the barriers have no image lowering or band bending", "the k-mesh is shifted to leave out the zone's centre, so states at a band's very edge aren't sampled; a negative barrier means that the Fermi level lies in the band, and its size is rough", "VASP supplied the band edges' small steps from the k-mesh to the true extrema, and the spin–orbit shift"], "electron_barrier_eV": 1.4, "hole_barrier_eV": 0.36, "hse06_band_gap_eV": 1.76, "interface_energy_J_per_m2": 0.4, "interface_energy_with_no_reservoir_J_per_m2": 0.77, "values_are": "means over the cells", "cells_without_a_result": 0, "barrier_standard_error_eV": 0.14, "barrier_standard_error_is": "from the 0.14 eV by which such a contact's cells usually scatter", "chemical_potentials_against_the_elements_eV": {"B": -0.1, "As": -0.1, "Zr": -1.49, "Rh": -0.5}, "cells": [{"contact_face": "(110)", "contact_strains_percent": [5.5, -0.5], "area_angstrom2": 68.7, "formula": "As54B56Rh48Zr18", "electron_barrier_eV": 1.4, "hole_barrier_eV": 0.36, "interface_energy_J_per_m2": 0.4, "k_mesh": [4, 4, 1], "largest_force_eV_per_angstrom": 0.07, "relaxation_settled": true, "thickest_mixed_layer_angstrom": 0.6, "contact_atoms": 66, "contact_atoms_over_3.6_angstrom_from_the_semiconductors": 36, "structure_from_the_learned_potential": {"lattice_angstrom": [[6.769, 0.0, 0.0], [0.0, 10.154, 0.0], [0.089, -1.803, 37.502]], "species": ["Zr", "Zr", "Zr", "Rh", "Rh", "Rh", "Rh", "Rh", "Rh", "Rh", "Rh", "Rh", "B", "B", "Zr", "Zr", "Zr", "Rh", "Rh", "Rh", "B", "B", "As", "As", "As", "As", "As", "As", "B", "B", "B", "B", "B", "B", "As", "As", "As", "As", "As", "As", "B", "B", "B", "B", "B", "B", "As", "As", "As", "As", "As", "As", "B", "B", "B", "B", "B", "B", "As", "As", "As", "As", "As", "As", "B", "B", "B", "B", "B", "B", "As", "As", "As", "As", "As", "As", "B", "B", "B", "B", "B", "B", "As", "As", "As", "As", "As", "As", "B", "B", "B", "B", "B", "B", "As", "As", "As", "As", "As", "As", "B", "B", "B", "B", "B", "B", "As", "As", "As", "As", "As", "As", "B", "B", "B", "B", "B", "B", "As", "As", "As", "As", "As", "As", "B", "Rh", "Rh", "Rh", "B", "Zr", "Zr", "Zr", "B", "B", "Rh", "Rh", "Rh", "Rh", "Rh", "Rh", "Rh", "Rh", "Rh", "Zr", "Zr", "Zr", "Rh", "Rh", "Rh", "Rh", "Rh", "Rh", "Zr", "Zr", "Zr", "Rh", "Rh", "Rh", "Rh", "Rh", "Rh", "Rh", "Rh", "Rh", "Zr", "Zr", "Zr", "Rh", "Rh", "Rh", "Rh", "Rh", "Rh", "Rh", "Rh", "Rh"], "cartesian_positions_angstrom": [[6.191, 1.705, -14.104], [3.954, 5.076, -14.106], [1.689, 8.466, -14.046], [6.192, 6.774, -13.999], [3.958, 0.006, -13.999], [1.69, 3.391, -13.978], [1.759, 0.936, -12.677], [1.624, 5.85, -12.669], [3.924, 2.516, -12.639], [6.228, 4.264, -12.638], [3.98, 7.667, -12.62], [6.176, 9.273, -12.612], [2.83, 6.658, -11.329], [0.574, 0.122, -11.325], [3.938, 0.062, -11.338], [6.205, 6.72, -11.335], [1.69, 3.39, -11.307], [6.186, 1.848, -11.184], [3.965, 4.925, -11.184], [1.688, 8.457, -11.002], [5.853, 3.931, -10.599], [4.297, 2.84, -10.594], [6.684, 5.176, -9.053], [3.472, 1.594, -9.048], [0.106, 8.803, -8.95], [3.28, 8.125, -8.948], [6.758, 1.239, -8.923], [3.398, 5.534, -8.921], [1.644, 5.116, -7.855], [1.74, 1.657, -7.855], [5.078, 8.462, -7.822], [5.076, 1.631, -7.748], [5.079, 5.14, -7.75], [1.693, 8.463, -7.666], [1.694, 3.387, -6.678], [5.078, 3.386, -6.629], [5.104, 6.796, -6.555], [5.053, 10.129, -6.554], [1.762, 0.014, -6.542], [1.624, 6.759, -6.542], [3.4, -0.005, -5.331], [3.381, 3.376, -5.43], [3.371, 6.772, -5.392], [0.015, -0.001, -5.391], [0.004, 3.396, -5.43], [-0.014, 6.777, -5.33], [3.389, 1.705, -4.187], [3.385, 5.067, -4.206], [3.379, 8.451, -4.173], [0.001, 1.705, -4.206], [-0.003, 5.067, -4.186], [0.006, 8.474, -4.173], [5.077, 8.461, -2.992], [5.077, 1.692, -2.992], [5.077, 5.077, -2.992], [1.692, 8.461, -2.992], [1.692, 1.692, -2.992], [1.692, 5.077, -2.992], [5.077, 0.0, -1.795], [5.077, 3.384, -1.795], [5.077, 6.769, -1.795], [1.692, 0.0, -1.795], [1.692, 3.384, -1.795], [1.692, 6.769, -1.795], [0.0, 6.769, -0.598], [0.0, 0.0, -0.598], [0.0, 3.384, -0.598], [3.384, 6.769, -0.598], [3.384, 0.0, -0.598], [3.384, 3.384, -0.598], [0.0, 8.461, 0.598], [0.0, 1.692, 0.598], [0.0, 5.077, 0.598], [3.384, 8.461, 0.598], [3.384, 1.692, 0.598], [3.384, 5.077, 0.598], [1.692, 5.077, 1.795], [1.692, 8.461, 1.795], [1.692, 1.692, 1.795], [5.077, 5.077, 1.795], [5.077, 8.461, 1.795], [5.077, 1.692, 1.795], [1.692, 6.769, 2.992], [1.692, 0.0, 2.992], [1.692, 3.384, 2.992], [5.077, 6.769, 2.992], [5.077, 0.0, 2.992], [5.077, 3.384, 2.992], [3.394, 3.375, 4.186], [3.39, 6.767, 4.19], [3.395, 0.001, 4.183], [-0.011, 3.379, 4.187], [-0.006, 6.773, 4.191], [-0.012, 0.002, 4.187], [3.398, 5.064, 5.375], [3.403, 8.472, 5.38], [3.395, 1.682, 5.39], [-0.014, 5.073, 5.376], [-0.011, 8.472, 5.391], [-0.024, 1.688, 5.39], [1.693, 5.051, 6.529], [1.681, 1.679, 6.54], [1.704, 8.487, 6.54], [5.076, 5.076, 6.604], [5.074, 8.462, 6.626], [5.068, 1.688, 6.642], [1.722, 6.77, 7.649], [1.675, 3.347, 7.714], [1.693, 0.024, 7.757], [5.076, 6.761, 7.832], [5.062, 3.41, 7.835], [5.069, 10.135, 7.872], [0.095, 6.741, 8.878], [3.312, 3.394, 8.963], [3.32, 6.751, 8.964], [0.032, 3.343, 8.98], [3.326, 0.045, 9.03], [0.042, 0.0, 9.034], [0.373, 5.071, 10.061], [0.383, 8.366, 10.122], [3.09, 8.461, 10.144], [2.952, 5.081, 10.18], [3.374, 1.758, 10.233], [0.026, 1.704, 10.262], [6.022, 7.736, 11.799], [1.743, 1.968, 12.066], [6.329, 5.438, 12.245], [4.018, 8.664, 12.307], [4.748, 6.753, 12.452], [4.197, 3.404, 12.465], [6.357, 0.048, 12.544], [1.909, 6.729, 12.583], [2.479, 0.158, 12.645], [0.258, 3.547, 12.656], [4.014, 0.825, 13.828], [1.803, 4.171, 13.827], [6.289, 7.647, 13.868], [3.992, 5.721, 13.966], [6.227, 2.325, 13.96], [1.716, 9.103, 13.978], [4.027, 3.247, 15.195], [1.756, 6.617, 15.226], [6.275, 10.024, 15.24], [1.778, 1.577, 15.267], [6.298, 4.963, 15.286], [4.018, 8.364, 15.327], [6.297, 2.444, 16.64], [1.772, 9.212, 16.655], [4.039, 5.828, 16.654], [1.777, 4.102, 16.602], [4.026, 0.739, 16.61], [6.281, 7.483, 16.642], [4.029, 3.282, 17.984], [6.285, 10.046, 18.0], [1.774, 6.659, 18.007], [6.292, 4.967, 17.995], [1.776, 1.584, 17.989], [4.032, 8.351, 18.012], [4.033, 0.741, 19.345], [6.292, 7.503, 19.383], [1.778, 4.12, 19.353], [6.288, 2.429, 19.356], [1.778, 9.198, 19.375], [4.036, 5.812, 19.38], [1.777, 1.588, 20.725], [4.035, 8.354, 20.742], [6.291, 4.972, 20.736], [4.034, 3.277, 20.714], [6.291, 10.048, 20.72], [1.781, 6.66, 20.74], [1.775, 9.185, 22.101], [4.028, 5.812, 22.115], [6.293, 2.423, 22.083], [4.029, 0.746, 22.082], [6.3, 7.506, 22.118], [1.78, 4.136, 22.097]]}, "structure_relaxed_in_r2scan": {"lattice_angstrom": [[6.769, 0.0, 0.0], [0.0, 10.154, 0.0], [0.088, -1.798, 37.587]], "species": ["Zr", "Zr", "Zr", "Rh", "Rh", "Rh", "Rh", "Rh", "Rh", "Rh", "Rh", "Rh", "B", "B", "Zr", "Zr", "Zr", "Rh", "Rh", "Rh", "B", "B", "As", "As", "As", "As", "As", "As", "B", "B", "B", "B", "B", "B", "As", "As", "As", "As", "As", "As", "B", "B", "B", "B", "B", "B", "As", "As", "As", "As", "As", "As", "B", "B", "B", "B", "B", "B", "As", "As", "As", "As", "As", "As", "B", "B", "B", "B", "B", "B", "As", "As", "As", "As", "As", "As", "B", "B", "B", "B", "B", "B", "As", "As", "As", "As", "As", "As", "B", "B", "B", "B", "B", "B", "As", "As", "As", "As", "As", "As", "B", "B", "B", "B", "B", "B", "As", "As", "As", "As", "As", "As", "B", "B", "B", "B", "B", "B", "As", "As", "As", "As", "As", "As", "B", "Rh", "Rh", "Rh", "B", "Zr", "Zr", "Zr", "B", "B", "Rh", "Rh", "Rh", "Rh", "Rh", "Rh", "Rh", "Rh", "Rh", "Zr", "Zr", "Zr", "Rh", "Rh", "Rh", "Rh", "Rh", "Rh", "Zr", "Zr", "Zr", "Rh", "Rh", "Rh", "Rh", "Rh", "Rh", "Rh", "Rh", "Rh", "Zr", "Zr", "Zr", "Rh", "Rh", "Rh", "Rh", "Rh", "Rh", "Rh", "Rh", "Rh"], "cartesian_positions_angstrom": [[6.202, 1.706, -14.144], [3.954, 5.067, -14.148], [1.694, 8.463, -14.11], [6.197, 6.787, -14.022], [3.958, -0.016, -14.019], [1.693, 3.387, -14.01], [1.73, 0.914, -12.694], [1.657, 5.859, -12.699], [3.933, 2.507, -12.672], [6.222, 4.265, -12.671], [3.968, 7.637, -12.632], [6.192, 9.291, -12.632], [2.816, 6.649, -11.298], [0.57, 0.125, -11.292], [3.917, 0.053, -11.371], [6.24, 6.723, -11.373], [1.693, 3.387, -11.377], [6.189, 1.862, -11.227], [3.966, 4.912, -11.23], [1.693, 8.463, -11.104], [5.85, 3.94, -10.633], [4.303, 2.833, -10.633], [6.658, 5.196, -9.051], [3.495, 1.576, -9.05], [0.088, 8.762, -8.957], [3.294, 8.162, -8.957], [6.757, 1.233, -8.936], [3.397, 5.538, -8.938], [1.643, 5.113, -7.872], [1.741, 1.657, -7.871], [5.076, 8.462, -7.812], [5.086, 1.639, -7.756], [5.068, 5.131, -7.757], [1.692, 8.462, -7.692], [1.692, 3.385, -6.682], [5.077, 3.385, -6.626], [5.098, 6.792, -6.555], [5.054, 10.132, -6.555], [1.751, 0.011, -6.556], [1.634, 6.758, -6.556], [3.394, -0.007, -5.336], [3.378, 3.374, -5.43], [3.369, 6.772, -5.391], [0.015, -0.002, -5.392], [0.006, 3.396, -5.43], [-0.01, 6.777, -5.337], [3.386, 1.704, -4.188], [3.383, 5.067, -4.207], [3.378, 8.45, -4.176], [0.001, 1.702, -4.207], [-0.001, 5.066, -4.188], [0.007, 8.473, -4.176], [5.077, 8.461, -2.992], [5.077, 1.692, -2.992], [5.077, 5.077, -2.992], [1.692, 8.461, -2.992], [1.692, 1.692, -2.992], [1.692, 5.077, -2.992], [5.077, 0.0, -1.795], [5.077, 3.384, -1.795], [5.077, 6.769, -1.795], [1.692, 0.0, -1.795], [1.692, 3.384, -1.795], [1.692, 6.769, -1.795], [0.0, 6.769, -0.598], [0.0, 0.0, -0.598], [0.0, 3.384, -0.598], [3.384, 6.769, -0.598], [3.384, 0.0, -0.598], [3.384, 3.384, -0.598], [0.0, 8.461, 0.598], [0.0, 1.692, 0.598], [0.0, 5.077, 0.598], [3.384, 8.461, 0.598], [3.384, 1.692, 0.598], [3.384, 5.077, 0.598], [1.692, 5.077, 1.795], [1.692, 8.461, 1.795], [1.692, 1.692, 1.795], [5.077, 5.077, 1.795], [5.077, 8.461, 1.795], [5.077, 1.692, 1.795], [1.692, 6.769, 2.992], [1.692, 0.0, 2.992], [1.692, 3.384, 2.992], [5.077, 6.769, 2.992], [5.077, 0.0, 2.992], [5.077, 3.384, 2.992], [3.394, 3.376, 4.186], [3.391, 6.77, 4.189], [3.397, 0.002, 4.182], [-0.012, 3.381, 4.187], [-0.007, 6.773, 4.189], [-0.013, 0.002, 4.186], [3.396, 5.065, 5.372], [3.402, 8.473, 5.376], [3.395, 1.682, 5.388], [-0.015, 5.076, 5.374], [-0.012, 8.473, 5.386], [-0.026, 1.687, 5.387], [1.69, 5.054, 6.525], [1.681, 1.679, 6.534], [1.704, 8.487, 6.532], [5.075, 5.08, 6.598], [5.072, 8.463, 6.618], [5.068, 1.691, 6.639], [1.717, 6.773, 7.65], [1.675, 3.347, 7.71], [1.691, 0.02, 7.752], [5.07, 6.765, 7.819], [5.063, 3.411, 7.828], [5.069, 10.137, 7.862], [0.086, 6.743, 8.877], [3.308, 3.394, 8.957], [3.313, 6.767, 8.959], [0.037, 3.345, 8.984], [3.327, 0.044, 9.036], [0.047, 0.015, 9.02], [0.38, 5.078, 10.067], [0.352, 8.366, 10.119], [3.05, 8.46, 10.16], [2.966, 5.088, 10.154], [3.371, 1.77, 10.23], [0.033, 1.693, 10.256], [6.048, 7.703, 11.844], [1.76, 1.976, 12.077], [6.379, 5.43, 12.289], [4.044, 8.59, 12.346], [4.753, 6.679, 12.436], [4.17, 3.431, 12.558], [6.351, 0.023, 12.631], [1.915, 6.715, 12.621], [2.454, 0.16, 12.679], [0.268, 3.496, 12.645], [4.009, 0.814, 13.838], [1.778, 4.181, 13.847], [6.27, 7.627, 13.907], [4.011, 5.738, 14.011], [6.246, 2.329, 14.007], [1.744, 9.083, 14.013], [4.026, 3.254, 15.209], [1.76, 6.619, 15.252], [6.289, 10.032, 15.272], [1.798, 1.581, 15.338], [6.311, 4.991, 15.36], [4.029, 8.375, 15.39], [6.302, 2.468, 16.7], [1.768, 9.234, 16.717], [4.045, 5.853, 16.721], [1.801, 4.11, 16.649], [4.049, 0.744, 16.658], [6.306, 7.5, 16.693], [4.042, 3.291, 18.039], [6.294, 10.066, 18.056], [1.788, 6.667, 18.062], [6.302, 4.973, 18.04], [1.784, 1.603, 18.025], [4.043, 8.368, 18.056], [4.032, 0.744, 19.388], [6.302, 7.52, 19.429], [1.784, 4.131, 19.406], [6.295, 2.44, 19.4], [1.786, 9.196, 19.42], [4.041, 5.82, 19.432], [1.783, 1.586, 20.759], [4.044, 8.356, 20.787], [6.293, 4.982, 20.778], [4.037, 3.278, 20.76], [6.297, 10.05, 20.766], [1.784, 6.666, 20.789], [1.799, 9.19, 22.13], [4.04, 5.814, 22.147], [6.305, 2.433, 22.111], [4.029, 0.75, 22.111], [6.292, 7.513, 22.147], [1.767, 4.141, 22.118]]}}], "notes_on_the_results": {"notes": ["the search could add or remove atoms at the chemical potentials given, as if from a reservoir, and the interface energy includes what that gained; had the two crystals been their only source, with pure elements left over, the same cells would give 0.77 J/m², or less if those elements reacted in turn"]}, "run_times": ["structure search with the learned potential PET-MAD, 2 runs (141 to 176 atoms): 766 to 892 s each on 16 vCPUs (AMD EPYC, Intel Xeon).", "r²SCAN relaxation in our DFT code (176 atoms): 219 s on 16 vCPUs (AMD EPYC).", "r²SCAN single point in our DFT code (176 atoms): 1,361 s on 16 vCPUs (AMD EPYC)."]}